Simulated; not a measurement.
{"formula": "HfP2O6F2", "space_group": "P-3m1", "property": "band gap", "method": {"name": "HSE06, without phonons or spin–orbit coupling, but for the values that name the coupling", "program": "dft"}, "notes": ["The change that spin–orbit coupling makes to the gap is from HSE06 made self-consistent with it."], "values": {"band_gap_eV": 6.71, "gap_type": "direct", "valence_top_at": "Γ", "conduction_bottom_at": "Γ", "least_direct_gap_eV": 6.71, "band_gap_with_spin_orbit_eV": 6.69, "least_direct_gap_with_spin_orbit_eV": 6.69}, "structure": {"cell": {"a": 5.431, "c": 5.721}, "sites": [["Hf", "1a", 0, 0, 0], ["P", "2d", "1/3", "2/3", 0.275], ["O", "6i", 0.1788, 0.8212, 0.2051], ["F", "2d", "1/3", "2/3", 0.5457]], "relaxed_in": "r²SCAN+rVV10", "starting_structure": "a calculated one, made by putting other elements into a structure from the Materials Project or the Crystallography Open Database and relaxing it with the learned potential PET-OMat"}, "ground_state": {"method": "r²SCAN+rVV10", "program": "dft", "energy_above_hull_meV_per_atom": 0, "band_gap_eV": 5.47, "band_gap_with_spin_orbit_eV": 5.44, "magnetic_order": "none"}, "notes_on_the_results": {"on_the_method": {"known_error": "In our tests on 19 crystals other than halides to which it gave over 6 eV, HSE06 missed the measured gap, mostly an edge of absorption, by 0.65 eV on average, and was usually too narrow."}}, "run_times": {"this_property": ["HSE06 single point, 2 runs (11 atoms): 5 s (3×3×3 k-mesh) and 7 s (48 k-points) on 16 vCPUs (AMD EPYC).", "HSE06+SOC single point (11 atoms, 3×3×3 k-mesh): 25 s on 16 vCPUs (AMD EPYC).", "Together these used 9.9 vCPU-minutes."]}}